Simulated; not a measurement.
{"formula": "Y2IrPt3Al4", "space_group": "P-4m2", "property": "Mössbauer parameters", "of": {"nucleus": "193Ir"}, "method": {"name": "r²SCAN", "program": "dft", "known_error": "These runs use's own PAW data, which differ from the ground state's."}, "notes": ["Spin–orbit coupling is left out, which can move the gradients at and beside Ir and Pt. In our tests it moved some heavy elements' by next to nothing, and Bi's in Bi₂Se₃ by over half."], "structure": {"cell": {"a": 4.186, "c": 10.324}, "sites": [["Y", "2g", 0, 0.5, 0.2436], ["Ir", "1a", 0, 0, 0], ["Pt", "1b", 0.5, 0.5, 0], ["Pt", "2g", 0, 0.5, 0.6359], ["Al", "1c", 0.5, 0.5, 0.5], ["Al", "1d", 0, 0, 0.5], ["Al", "2g", 0, 0.5, 0.8729]], "relaxed_in": "r²SCAN", "starting_structure": "a calculated one from the Alexandria database"}, "values": {"sites": {"Ir": {"isomer_shift_mm_per_s": 0.2, "quadrupole_splitting_mm_per_s": 1.22, "Vzz_1e21_V_per_m2": 7.91, "asymmetry": 0, "Vzz_axis": "along c"}}}, "ground_state": {"method": "r²SCAN", "program": "dft", "energy_above_hull_meV_per_atom": 15, "magnetic_order": "none"}, "notes_on_the_results": {"notes": ["The parameters are for atoms at rest. Velocities are for the γ ray of 73 keV. The splitting has the sign of eQVzz, for the ground level's tabulated quadrupole moment Q of +751 mb (Stone, IAEA, INDC(NDS)-0833, 2021).", "By Löwdin's projections in the DFT code, Ir's d orbitals hold 8.18 electrons, and dxy + dx²−y² − (dxz + dyz)/2 − dz² is −0.14, with z along the axis of Vzz. These counts move charge from anions to cations, so they compare only between sites with like neighbours, and to about 0.03 electron. A positive imbalance makes Vzz more positive, but uneven p orbitals, which aren't counted, often outweigh it.", "The isomer shift is against Ir metal, from the density at the nucleus by a straight line that is fitted to the measured shifts of 7 sites. So few sites make the known error itself unsure, and five of them are complex ions, which we calculated in salts of our own choice."]}, "run_times": {"this_property": ["r²SCAN single point with electric field gradients (10 atoms, 2,250 k-points): 2.9 min on 4 vCPUs (Intel Xeon).", "r²SCAN single point with electric field gradients on a coarser k-mesh as a check (10 atoms, 1,024 k-points): 55 s on 4 vCPUs (Intel Xeon).", "r²SCAN single point (10 atoms, 486 k-points): 27 s on 4 vCPUs (AMD EPYC).", "Together these used 17 vCPU-minutes."]}}